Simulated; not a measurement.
{"formula": "C20H10CoN12", "space_group": "P-1", "property": "band gap and magnetic moments under pressure", "method": {"name": "r²SCAN+rVV10, from cells of slightly less and more volume with the shape and atoms relaxed, at 0 K", "program": "dft", "known_error": "In our tests of r²SCAN on nine mostly stiff crystals without moments, the gap's dE/d ln V was on average 1.0 eV from the measured one and its dE/dP 7 meV per GPa, though a soft crystal's error per GPa can be many times that, and those tests say nothing of a magnet's slopes."}, "notes": ["Its molecules, chains or layers are only weakly bound to one another, so the modulus, and any slope per GPa, is rough.", "The remaining notes are on the crystal's structure and ground state.", "Without a U, the gap in r²SCAN+rVV10 of a compound with moments on an open d shell can be several times too narrow.", "r²SCAN+rVV10 can choose the wrong magnetic order, or give one to a crystal that really has none."], "caution": "Some of these results are doubtful; see the notes after them.", "values": {"gap_slope_with_pressure_meV_per_GPa": -36.5, "gap_slope_with_log_volume_eV": 0.49, "least_direct_gap_slope_with_log_volume_eV": 0.41, "log_moment_slope_with_log_volume": -0.03, "hydrostatic_bulk_modulus_GPa": 13.4}, "structure": {"cell": {"a": 7.148, "b": 7.852, "c": 9.207, "alpha": 75.11, "beta": 79.86, "gamma": 89.29}, "sites": [["Co", "1a", 0, 0, 0], ["C", "2i", 0.0591, 0.663, 0.7705], ["C", "2i", 0.1051, 0.5525, 0.6755], ["C", "2i", 0.1159, 0.8408, 0.7098], ["C", "2i", 0.2047, 0.6143, 0.5243], ["C", "2i", 0.2139, 0.9002, 0.5588], ["C", "2i", 0.261, 0.7892, 0.4623], ["C", "2i", 0.3136, 0.7219, 0.0957], ["C", "2i", 0.3507, 0.2741, 0.9229], ["C", "2i", 0.4601, 0.4523, 0.2061], ["C", "2i", 0.4762, 0.6312, 0.1289], ["N", "2i", 0.0987, 0.9841, 0.7705], ["N", "2i", 0.1784, 0.1227, 0.6673], ["N", "2i", 0.182, 0.8037, 0.0681], ["N", "2i", 0.2128, 0.1867, 0.9704], ["N", "2i", 0.2474, 0.0749, 0.5407], ["N", "2i", 0.4371, 0.3037, 0.2691], ["H", "2i", -0.0169, 0.6153, 0.8863], ["H", "2i", 0.0664, 0.4134, 0.717], ["H", "2i", 0.2372, 0.5204, 0.4561], ["H", "2i", 0.3185, 0.1657, 0.4453], ["H", "2i", 0.3375, 0.8383, 0.3467]], "relaxed_in": "r²SCAN+rVV10", "starting_structure": "a measured one from the Crystallography Open Database"}, "ground_state": {"method": "r²SCAN+rVV10", "program": "dft", "energy_above_hull_meV_per_atom": 325, "band_gap_eV": 1.36, "magnetic_order": "antiferromagnetic", "kind_of_order_is_decided_in_this_method": false}, "notes_on_the_results": {"notes": ["With 2% less and more volume (steps of 0.02 in ln V), and the shape and atoms relaxed, in the same magnetic order, the pressure changes by +0.29 and −0.24 GPa, which is a bulk modulus of 13.4 GPa. Each 1% of volume changes a by 0.27%, b by 0.30% and c by 0.54%, and the angles too.", "The r²SCAN+rVV10 gap changes by −10 meV when squeezed and by +9 meV when stretched, so dE/d ln V is 0.49 eV and dE/dP is −36.5 meV per GPa.", "The least direct gap changes by −9 meV when squeezed and by +8 meV when stretched, so its dE/d ln V is 0.41 eV and its dE/dP is −30.3 meV per GPa.", "The integral of the spin density's size, which is 0.07 μB per atom, changes by +0.06% when squeezed and by −0.07% when stretched, so d ln m/d ln V is −0.03.", "A slope of under 1 eV in the volume is within the method's error, so even its sign is unsure.", "The remaining notes are on the crystal's structure and ground state.", "Its volume ends 6% smaller than in the measured structure from which it began. The calculation leaves out thermal and zero-point expansion.", "With one of its ions in another spin state, the crystal lies lower than in the state to which the values belong."]}, "run_times": {"this_property": ["r²SCAN+rVV10 relaxation in a fixed cell, 11 runs (86 atoms, 48 k-points, spin-polarised): from 2.1 min (4 steps) to 6.3 min (8 steps) on 16 vCPUs (AMD EPYC), summing to 40 min.", "r²SCAN+rVV10 single point with band energies, 3 runs (86 atoms, 48 k-points, spin-polarised): from 2.0 min (bands at 70 k-points) to 2.4 min (bands at 71 k-points) on 16 vCPUs (AMD EPYC), summing to 6.5 min.", "Together these used 13 vCPU-hours."]}}